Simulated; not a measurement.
{"formula": "Ba2CoRuO6", "space_group": "C2/m", "property": "lattice thermal conductivity", "of": {"temperature_K": 600}, "method": {"name": "the phonons' Boltzmann equation with three-phonon, four-phonon and isotope scattering but none by spins, and wave-like tunnelling between branches, on forces from r²SCAN+U", "program": "The DFT code, phono3py 4.13 and FourPhonon 1.3, with our own scripts for the force constants", "known_error": "Our test against measurement left out runs that failed such a check."}, "notes": ["The crystal is taken as perfectly ordered, and any mixing of its elements on one kind of site, as in a solid solution, would usually lower the conductivity, and greatly if their masses differ widely.", "The forces are those of the antiferromagnetic state that was calculated, at 0 K. Heat that the spins carry is left out, and so is their scattering of phonons. That scattering would lower the lattice's part, above all where the spins are disordered. In our test at 300 K, MnF₂, MnO and MnTe, and NiO and Fe₂O₃ with a U, came out at 0.7 to 1.4 times their measured conductivities, but Cr₂O₃ at 3.4 times.", "An element's sites are numbered in the order in which the structure lists them.", "Wavevectors q are in the reciprocal axes of the conventional cell.", "The remaining notes are on the crystal's structure and ground state.", "r²SCAN+U can choose the wrong magnetic order, or give one to a crystal that really has none.", "With a U, an order of the d orbitals can distort a crystal far more than it really does."], "caution": "Some of these results are doubtful; see the notes after them.", "structure": {"cell": {"a": 9.806, "b": 5.789, "c": 10.046, "beta": 110.58}, "sites": [["Ba", "4i", 0.1262, 0, 0.3892], ["Ba", "4i", 0.2915, 0, 0.8604], ["Co", "2a", 0, 0, 0], ["Co", "2d", 0, 0.5, 0.5], ["Ru", "4i", 0.4041, 0, 0.2301], ["O", "4i", 0.1944, 0, 0.1229], ["O", "4i", 0.3969, 0, 0.6305], ["O", "8j", 0.0536, 0.2588, 0.88], ["O", "8j", 0.1218, 0.2772, 0.6292]], "relaxed_in": "r²SCAN+U (U = 2.3 eV on Co)", "starting_structure": "a guess, made by putting other elements into another crystal's structure, and relaxing or resizing it with learned potentials"}, "values": {"conductivity_W_per_m_K": null}, "ground_state": {"method": "r²SCAN+U", "program": "dft", "energy_above_hull_meV_per_atom": 0, "magnetic_order": "antiferromagnetic", "kind_of_order_is_decided_in_this_method": false}, "notes_on_the_results": {"notes": ["Those differ slightly, which adds to the error of any difference between the runs, and can by itself fail a check.", "The conductivity isn't settled, since the fitted force constants miss the cubic forces by 26.9%, where the limit is 25%. That is a failure of the fit, which in a magnet or a metal can come of the electrons changing their state as the atoms move.", "The solution itself came to 2.17 W/(m K), as a mean over directions. That and the figures below may be far off, and count as no values. The force constants were fitted to the forces in 36 randomly displaced supercells, with Born charges found by perturbation theory with PBEsol+U, on the crystal as relaxed in that, with a U of 3.32 eV on Co and 3.5 eV on Ru.", "By direction, the solution came to 2.18 W/(m K) along a, 1.88 along b and 2.28 along c, and its principal values are 1.88, 2.06 and 2.57. The lowest lies along b.", "The heat capacity is 2.92 MJ/(m³ K). In displacements as large as classical thermal motion's, the cubic forces are 23% of the harmonic ones. The strongest bonds set that figure, which says little of a loosely held atom. Over all the modes, most of which carry little heat, the phonons' widths are on average 3.3% of their frequencies. Four-phonon collisions make 11% of the scattering of those that carry the heat.", "Half of the heat is carried by phonons below 59 cm⁻¹, and nine tenths below 282, in a spectrum that reaches 690. Half is carried by free paths of over 11 nm, in modes that hold 0.78% of the heat capacity. Half is carried by phonons that are faster than 2.6 km/s, and half by those that live longer than 4.2 ps. These medians follow whichever modes still carry the heat, so more scattering can raise them.", "By frequency, in steps of 50 cm⁻¹ from zero, the shares of the heat are 40, 29, 7, 7, 4, 3, 3 and 1%, with 4% above 400. By branch, counted from the lowest at each wavevector, the first 6 carry 17, 21, 21, 3, 3 and 2%, and the other 54 together 32%.", "These are the 8 modes with the largest shares of the heat on this mesh of 350 wavevectors, each with its number of equivalent wavevectors, its frequency, speed and lifetime, and their joint share: branch 3 at q = (1/5, 0, 0), ×2, 41 cm⁻¹, 5.5 km/s, 13 ps, 3.6%; branch 3 at q = (0, 0, 1/5), ×2, 42 cm⁻¹, 5.5 km/s, 13 ps, 3.3%; branch 3 at q = (0, 1/7, 0), ×2, 44 cm⁻¹, 5.2 km/s, 9.4 ps, 2.9%; branch 3 at q = (1/5, 0, −1/5), ×2, 44 cm⁻¹, 5.2 km/s, 11 ps, 2.7%; branch 3 at q = (1/5, 1/7, 0), ×4, 59 cm⁻¹, 5.0 km/s, 5.9 ps, 2.5%; branch 1 at q = (1/5, 0, 0), ×2, 23 cm⁻¹, 3.5 km/s, 21 ps, 2.2%; branch 3 at q = (0, 1/7, 1/5), ×4, 55 cm⁻¹, 4.6 km/s, 5.3 ps, 2.0%; branch 2 at q = (0, 1/7, 1/5), ×4, 36 cm⁻¹, 3.1 km/s, 11 ps, 1.9%. The modes nearest Γ also stand for the longer waves that the mesh misses, so their shares, and those of the lowest frequencies, depend on the mesh.", "It would be 11% higher without four-phonon scattering, the same with one isotope of each element, and the same by relaxation times, which treat every collision as resisting the flow. Tunnelling between modes gives 23% of it, or 0.51 W/(m K), which is left out of the shares of the heat above. Our own correction for the longest sound waves, which phono3py's mesh samples poorly, gives 11% of the conductivity. In grains of 100 nm, whose walls scatter every phonon, it is 1.89 W/(m K), or 87% as much. That includes 0.51 W/(m K) of tunnelling, which was calculated again with the walls' scattering added to the modes' widths. Of the heat in those grains, tunnelling aside, half is carried below 66 cm⁻¹ and nine tenths below 308, and the lowest three branches carry 52%. With tunnelling, the conductivity within such a grain is 1.87 W/(m K) along a, 1.64 along b and 2.01 along c. Tunnelling isn't calculated again for the mean values without four-phonon scattering and with one isotope of each element, but is held at 0.51 W/(m K).", "By the fitted force constants, the lowest optical mode at Γ is 74 cm⁻¹, with 61% of its kinetic energy on Ba (45% on Ba2 and 16% on Ba1), 23% on O (11% on O3) and 16% on Ru; and the lowest mode of the waves that double the cell, at q = (0, 0, 1/2), is 43 cm⁻¹, moving the atoms mostly along b, with 49% of its kinetic energy on Ba (43% on Ba2), 21% on Ru, 20% on O (12% on O3) and 10% on Co (10% on Co1). A mode can be low because its atoms are heavy, so these shares needn't show which atom is held most loosely.", "A separate calculation of its harmonic spectrum, by frozen waves, found no imaginary mode at its own wavevectors.", "The remaining notes are on the crystal's structure and ground state.", "The crystal's relaxation began in space group R-3m with 20 atoms in the primitive cell, and didn't keep that symmetry.", "The magnetic order is undecided, since the states that were compared may fill their orbitals differently.", "Against the structure on which the magnetic orders were first compared, the lowest one's relaxation strains the crystal by up to 2.3% and shifts atoms by up to 0.18 Å.", "The crystal has moments on Ru, which has no U, and in our tests on such compounds the gap in r²SCAN+U was typically a third of HSE06's.", "The ground state leaves out spin–orbit coupling, which is strong on Ru, and can change or remove the moments, and with them the order and any gap."]}, "run_times": {"this_property": ["Drawing of randomly displaced supercells: 2 s on 4 vCPUs (AMD EPYC).", "r²SCAN+U single point, 36 runs (spin-polarised): from 99 s (120 atoms, 3 k-points) to 35 min (200 atoms, 9 k-points) on 16 vCPUs (AMD EPYC), summing to 4.7 h.", "r²SCAN+U single point, with its SCF unconverged, 2 runs (160 atoms, 4 k-points, spin-polarised): 34 to 39 min each on 16 vCPUs (AMD EPYC).", "r²SCAN+U single point, 3 runs (4 k-points, spin-polarised): from 28 min (200 atoms) to 1.8 h (160 atoms) on 32 vCPUs, summing to 3.0 h.", "r²SCAN+U single point (160 atoms, 6 k-points, spin-polarised): 85 min on 16 vCPUs (AMD EPYC).", "PBEsol+U single point, 2 runs (40 atoms, 16 k-points, spin-polarised): 34 to 37 s each on 4 vCPUs (AMD EPYC).", "PBEsol+U single point, 2 runs (40 atoms, spin-polarised): 34 s (96 k-points) and 49 s (80 k-points) on 16 vCPUs (AMD EPYC).", "PBEsol+U search for the lowest filling of the orbitals (40 atoms, 9 k-points, spin-polarised, light settings): 67 s on 4 vCPUs (AMD EPYC).", "PBEsol+U relaxation (40 atoms, 36 k-points, spin-polarised, 7 steps): 33 s on 16 vCPUs (AMD EPYC).", "PBEsol+U single point with band energies, 2 runs (40 atoms, 80 k-points, spin-polarised): 57 s (bands at 40 k-points) and 89 s (bands at 109 k-points) on 16 vCPUs (AMD EPYC).", "PBEsol+U DFPT permittivity and Born charges with their ground state (40 atoms, 80 k-points, further k-points of its own for the field's response, spin-polarised): 3.1 min on 16 vCPUs (AMD EPYC).", "phono3py and FourPhonon, phonon Boltzmann transport with three-phonon scattering and randomly sampled four-phonon processes, after a fit of force constants to given forces (20 atoms, 350 three-phonon q-points): 7.7 min on 16 vCPUs (AMD EPYC).", "Together these used 218 vCPU-hours."]}}